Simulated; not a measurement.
{"formula": "In7Te10", "space_group": "R32", "property": "infrared spectrum", "method": {"name": "r²SCAN+rVV10, from the harmonic vibrations at Γ and the Born charges, with the response to a field in r²SCAN", "program": "dft", "known_error": "In our tests of r²SCAN on 200 measured infrared and Raman lines of 41 crystals, half of the frequencies were within 1.6% and nine in ten within 7%, soft ones worst, but no intensity was compared with a measurement."}, "notes": ["By symmetry, the optical modes are 16A1, seen in Raman spectra alone; 17A2, seen in infrared spectra alone; and 33E, seen in both Raman and infrared spectra.", "Only a few kinds of bond are examined in naming a mode's motion, so it may also stretch others.", "The lines are at their harmonic, transverse frequencies. Stability away from Γ wasn't calculated. Intensities are areas, averaged over directions and for a mole of the formula as it's written. A relative one has the largest as 100, and is null where symmetry forbids the line. Brackets give the direction of the field that is absorbed. Only the main shares of the kinetic energy are given.", "The values leave out spin–orbit coupling.", "The remaining notes are on the crystal's structure and ground state.", "The gap in r²SCAN+rVV10 is typically 20 to 30% too narrow, by our tests.", "With spin–orbit coupling a gap in r²SCAN+rVV10 is usually too narrow, so it needn't be nearer the real one than the gap without."], "caution": "Some of these results are doubtful; see the notes after them.", "values": {"infrared_active_lines": 50, "strongest_line_cm-1": 141, "its_intensity_km_per_mol": 302, "total_intensity_km_per_mol": 2101, "highest_polar_longitudinal_frequency_cm-1": 198, "lines": [{"frequency_cm-1": 24, "symmetry": "A2 (∥ c)", "relative_intensity": 3, "raman_active": false, "kinetic_energy": "Te 95%"}, {"frequency_cm-1": 27, "symmetry": "E (⊥ c)", "relative_intensity": 1, "raman_active": true, "kinetic_energy": "Te 78%, In 22%"}, {"frequency_cm-1": 28, "symmetry": "A1", "relative_intensity": null, "raman_active": true, "kinetic_energy": "Te 61%, In 39%"}, {"frequency_cm-1": 33, "symmetry": "E (⊥ c)", "relative_intensity": 0, "raman_active": true, "kinetic_energy": "Te 64%, In 36%"}, {"frequency_cm-1": 36, "symmetry": "E (⊥ c)", "relative_intensity": 0, "raman_active": true, "kinetic_energy": "Te 73%, In 27%"}, {"frequency_cm-1": 37, "symmetry": "A2 (∥ c)", "relative_intensity": 1, "raman_active": false, "kinetic_energy": "Te 52%, In 48%"}, {"frequency_cm-1": 37, "symmetry": "A2 (∥ c)", "relative_intensity": 0, "raman_active": false, "kinetic_energy": "Te 63%, In 37%"}, {"frequency_cm-1": 38, "symmetry": "E (⊥ c)", "relative_intensity": 0, "raman_active": true, "kinetic_energy": "Te 58%, In 42%"}, {"frequency_cm-1": 40, "symmetry": "E (⊥ c)", "relative_intensity": 2, "raman_active": true, "kinetic_energy": "Te 69%, In 31%"}, {"frequency_cm-1": 41, "symmetry": "A2 (∥ c)", "relative_intensity": 0, "raman_active": false, "kinetic_energy": "Te 58%, In 42%"}, {"frequency_cm-1": 43, "symmetry": "A1", "relative_intensity": null, "raman_active": true, "kinetic_energy": "Te 61%, In 39%"}, {"frequency_cm-1": 44, "symmetry": "E (⊥ c)", "relative_intensity": 0, "raman_active": true, "kinetic_energy": "Te 51%, In 49%"}, {"frequency_cm-1": 46, "symmetry": "E (⊥ c)", "relative_intensity": 2, "raman_active": true, "kinetic_energy": "Te 58%, In 42%"}, {"frequency_cm-1": 47, "symmetry": "A2 (∥ c)", "relative_intensity": 0, "raman_active": false, "kinetic_energy": "Te 74%, In 26%"}, {"frequency_cm-1": 49, "symmetry": "E (⊥ c)", "relative_intensity": 0, "raman_active": true, "kinetic_energy": "Te 54%, In 46%"}, {"frequency_cm-1": 52, "symmetry": "E (⊥ c)", "relative_intensity": 0, "raman_active": true, "kinetic_energy": "Te 61%, In 39%"}, {"frequency_cm-1": 52, "symmetry": "E (⊥ c)", "relative_intensity": 0, "raman_active": true, "kinetic_energy": "Te 53%, In 47%"}, {"frequency_cm-1": 53, "symmetry": "A1", "relative_intensity": null, "raman_active": true, "kinetic_energy": "Te 52%, In 48%"}, {"frequency_cm-1": 53, "symmetry": "A2 (∥ c)", "relative_intensity": 0, "raman_active": false, "kinetic_energy": "In 50%, Te 50%"}, {"frequency_cm-1": 57, "symmetry": "E (⊥ c)", "relative_intensity": 3, "raman_active": true, "kinetic_energy": "Te 53%, In 47%"}, {"frequency_cm-1": 58, "symmetry": "A1", "relative_intensity": null, "raman_active": true, "kinetic_energy": "Te 63%, In 37%"}, {"frequency_cm-1": 62, "symmetry": "E (⊥ c)", "relative_intensity": 4, "raman_active": true, "kinetic_energy": "In 51%, Te 49%"}, {"frequency_cm-1": 64, "symmetry": "A2 (∥ c)", "relative_intensity": 0, "raman_active": false, "kinetic_energy": "Te 66%, In 34%"}, {"frequency_cm-1": 65, "symmetry": "E (⊥ c)", "relative_intensity": 0, "raman_active": true, "kinetic_energy": "Te 59%, In 41%"}, {"frequency_cm-1": 66, "symmetry": "E (⊥ c)", "relative_intensity": 0, "raman_active": true, "kinetic_energy": "Te 65%, In 35%"}, {"frequency_cm-1": 68, "symmetry": "A2 (∥ c)", "relative_intensity": 0, "raman_active": false, "kinetic_energy": "Te 51%, In 49%"}, {"frequency_cm-1": 71, "symmetry": "A1", "relative_intensity": null, "raman_active": true, "kinetic_energy": "Te 62%, In 38%"}, {"frequency_cm-1": 77, "symmetry": "A1", "relative_intensity": null, "raman_active": true, "kinetic_energy": "Te 61%, In 39%"}, {"frequency_cm-1": 78, "symmetry": "E (⊥ c)", "relative_intensity": 0, "raman_active": true, "kinetic_energy": "Te 57%, In 43%"}, {"frequency_cm-1": 102, "symmetry": "A1", "relative_intensity": null, "raman_active": true, "kinetic_energy": "Te 86%"}, {"frequency_cm-1": 110, "symmetry": "A2 (∥ c)", "relative_intensity": 1, "raman_active": false, "kinetic_energy": "Te 87%"}, {"frequency_cm-1": 115, "symmetry": "E (⊥ c)", "relative_intensity": 0, "raman_active": true, "kinetic_energy": "Te 91%"}, {"frequency_cm-1": 116, "symmetry": "A2 (∥ c)", "relative_intensity": 6, "raman_active": false, "kinetic_energy": "Te 95%"}, {"frequency_cm-1": 118, "symmetry": "A1", "relative_intensity": null, "raman_active": true, "kinetic_energy": "Te 95%"}, {"frequency_cm-1": 119, "symmetry": "E (⊥ c)", "relative_intensity": 4, "raman_active": true, "kinetic_energy": "Te 96%"}, {"frequency_cm-1": 120, "symmetry": "E (⊥ c)", "relative_intensity": 4, "raman_active": true, "kinetic_energy": "Te 93%"}, {"frequency_cm-1": 125, "symmetry": "E (⊥ c)", "relative_intensity": 0, "raman_active": true, "kinetic_energy": "Te 96%"}, {"frequency_cm-1": 128, "symmetry": "A2 (∥ c)", "relative_intensity": 29, "raman_active": false, "kinetic_energy": "Te 75%, In 25%", "motion": "stretches In–Te"}, {"frequency_cm-1": 129, "symmetry": "A1", "relative_intensity": null, "raman_active": true, "kinetic_energy": "Te 99%"}, {"frequency_cm-1": 133, "symmetry": "E (⊥ c)", "relative_intensity": 2, "raman_active": true, "kinetic_energy": "Te 57%, In 43%", "motion": "stretches In–Te"}, {"frequency_cm-1": 135, "symmetry": "A1", "relative_intensity": null, "raman_active": true, "kinetic_energy": "Te 53%, In 47%", "motion": "stretches In–Te"}, {"frequency_cm-1": 141, "symmetry": "E (⊥ c)", "relative_intensity": 58, "raman_active": true, "kinetic_energy": "Te 56%, In 44%", "motion": "stretches In–Te"}, {"frequency_cm-1": 141, "symmetry": "A2 (∥ c)", "relative_intensity": 100, "raman_active": false, "kinetic_energy": "Te 52%, In 48%", "motion": "stretches In–Te"}, {"frequency_cm-1": 143, "symmetry": "A1", "relative_intensity": null, "raman_active": true, "kinetic_energy": "Te 50%, In 50%", "motion": "stretches In–Te"}, {"frequency_cm-1": 146, "symmetry": "E (⊥ c)", "relative_intensity": 98, "raman_active": true, "kinetic_energy": "Te 53%, In 47%", "motion": "stretches In–Te"}, {"frequency_cm-1": 150, "symmetry": "E (⊥ c)", "relative_intensity": 17, "raman_active": true, "kinetic_energy": "Te 52%, In 48%", "motion": "stretches In–Te"}, {"frequency_cm-1": 152, "symmetry": "A2 (∥ c)", "relative_intensity": 56, "raman_active": false, "kinetic_energy": "In 58%, Te 42%", "motion": "stretches In–Te"}, {"frequency_cm-1": 153, "symmetry": "E (⊥ c)", "relative_intensity": 54, "raman_active": true, "kinetic_energy": "Te 50%, In 50%", "motion": "stretches In–Te"}, {"frequency_cm-1": 154, "symmetry": "A2 (∥ c)", "relative_intensity": 17, "raman_active": false, "kinetic_energy": "Te 51%, In 49%", "motion": "stretches In–Te"}, {"frequency_cm-1": 155, "symmetry": "E (⊥ c)", "relative_intensity": 0, "raman_active": true, "kinetic_energy": "Te 53%, In 47%", "motion": "stretches In–Te"}, {"frequency_cm-1": 156, "symmetry": "A1", "relative_intensity": null, "raman_active": true, "kinetic_energy": "In 62%, Te 38%", "motion": "stretches In–Te"}, {"frequency_cm-1": 158, "symmetry": "E (⊥ c)", "relative_intensity": 51, "raman_active": true, "kinetic_energy": "In 51%, Te 49%", "motion": "stretches In–Te"}, {"frequency_cm-1": 160, "symmetry": "E (⊥ c)", "relative_intensity": 5, "raman_active": true, "kinetic_energy": "In 59%, Te 41%", "motion": "stretches In–Te"}, {"frequency_cm-1": 161, "symmetry": "E (⊥ c)", "relative_intensity": 0, "raman_active": true, "kinetic_energy": "In 53%, Te 47%", "motion": "stretches In–Te"}, {"frequency_cm-1": 162, "symmetry": "A2 (∥ c)", "relative_intensity": 0, "raman_active": false, "kinetic_energy": "In 60%, Te 40%", "motion": "stretches In–Te"}, {"frequency_cm-1": 168, "symmetry": "E (⊥ c)", "relative_intensity": 16, "raman_active": true, "kinetic_energy": "In 58%, Te 42%", "motion": "stretches In–Te"}, {"frequency_cm-1": 170, "symmetry": "A1", "relative_intensity": null, "raman_active": true, "kinetic_energy": "In 63%, Te 37%", "motion": "stretches In–Te"}, {"frequency_cm-1": 175, "symmetry": "A2 (∥ c)", "relative_intensity": 54, "raman_active": false, "kinetic_energy": "In 58%, Te 42%", "motion": "stretches In–Te"}, {"frequency_cm-1": 180, "symmetry": "E (⊥ c)", "relative_intensity": 9, "raman_active": true, "kinetic_energy": "In 59%, Te 41%", "motion": "stretches In–Te"}, {"frequency_cm-1": 184, "symmetry": "A1", "relative_intensity": null, "raman_active": true, "kinetic_energy": "In 67%, Te 33%", "motion": "stretches In–Te"}, {"frequency_cm-1": 188, "symmetry": "E (⊥ c)", "relative_intensity": 22, "raman_active": true, "kinetic_energy": "In 56%, Te 44%", "motion": "stretches In–Te"}, {"frequency_cm-1": 191, "symmetry": "E (⊥ c)", "relative_intensity": 11, "raman_active": true, "kinetic_energy": "In 62%, Te 38%", "motion": "stretches In–Te"}, {"frequency_cm-1": 192, "symmetry": "A2 (∥ c)", "relative_intensity": 6, "raman_active": false, "kinetic_energy": "In 54%, Te 46%", "motion": "stretches In–Te"}, {"frequency_cm-1": 192, "symmetry": "A1", "relative_intensity": null, "raman_active": true, "kinetic_energy": "In 86%"}, {"frequency_cm-1": 194, "symmetry": "E (⊥ c)", "relative_intensity": 53, "raman_active": true, "kinetic_energy": "In 65%, Te 35%", "motion": "stretches In–Te"}, {"frequency_cm-1": 198, "symmetry": "A1", "relative_intensity": null, "raman_active": true, "kinetic_energy": "In 64%, Te 36%", "motion": "stretches In–Te"}]}, "structure": {"cell": {"a": 14.998, "c": 19.016}, "sites": [["In", "6c", 0, 0, 0.073], ["In", "18f", -0.001, 0.5789, 0.2512], ["In", "18f", 0.0833, 0.8884, 0.2699], ["Te", "6c", 0, 0, 0.3362], ["Te", "9d", 0.402, 0, 0], ["Te", "9e", 0.8366, 0, 0.5], ["Te", "18f", 0.0297, 0.5642, 0.398], ["Te", "18f", 0.0444, 0.1933, 0.1299]], "relaxed_in": "r²SCAN+rVV10", "starting_structure": "a measured one from the Crystallography Open Database"}, "ground_state": {"method": "r²SCAN+rVV10", "program": "dft", "energy_above_hull_meV_per_atom": 0, "magnetic_order": "none"}, "notes_on_the_results": {"notes": ["The second strongest line, at 146 cm⁻¹, is 98% as strong as the strongest, so a small error could make them change places.", "The Born charges, as means over directions and each element's atoms, are 2.56 for In and −1.79 for Te. A line's dipole needn't follow from the mean Born charges, since their principal values run from 1.93 to 3.36 for In and from −2.85 to −0.79 for Te.", "The remaining notes are on the crystal's structure and ground state.", "The ground state's band edges weren't searched for again with spin–orbit coupling, so its gap with that may be too wide."]}, "run_times": {"this_property": ["r²SCAN+rVV10 finite-difference Γ-point phonons with their ground state (34 atoms, 3×3×3 k-mesh): 16 min on 16 vCPUs (AMD EPYC).", "r²SCAN DFPT permittivity and Born charges with their ground state (34 atoms, 3×3×3 k-mesh, further k-points of its own for the field's response): 5.3 min on 16 vCPUs (AMD EPYC).", "Together these used 5.7 vCPU-hours."]}}